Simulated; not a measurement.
{"formula": "BaGd2Se4", "space_group": "Pnma", "property": "Mössbauer parameters", "of": {"nucleus": "155Gd"}, "method": {"name": "r²SCAN+rVV10", "program": "dft", "known_error": "In our tests its isomer shifts missed 17 measured ones by 0.02 mm/s on average, of a range of 0.7."}, "notes": ["The parameters are for atoms at rest. Velocities are for the γ ray of 86.5 keV. The coupling is eQVzz, for the ground level's tabulated quadrupole moment Q of +1270 mb (Stone, IAEA, INDC(NDS)-0833, 2021). A site's number counts its element's sites in the structure's order.", "The isomer shift is against a source in SmPd₃, from the density at the nucleus by a straight line that is fitted to the measured shifts of 17 sites. Thirteen of those sites are in closely related silicides, and none is in an oxide. In our tests on three metals, Vzz was 0.4 to 1.6 times the measured one.", "Spin–orbit coupling is left out, which can move the gradients at and beside Gd. In our tests it moved some heavy elements' by next to nothing, and Bi's in Bi₂Se₃ by over half.", "The gradients are those of the magnetic state, whose order, uneven filling of the orbitals or slight distortion can give a site a gradient or an asymmetry that the structure's symmetry forbids.", "Where the asymmetry is near 1, the signs and Vzz's axis say little.", "The remaining notes are on the crystal's structure and ground state.", "The gap in r²SCAN+rVV10 is typically 20 to 30% too narrow, by our tests.", "r²SCAN+rVV10 can choose the wrong magnetic order, or give one to a crystal that really has none."], "caution": "The crystal's structure or ground state is in some doubt; see the notes after the results.", "structure": {"cell": {"a": 12.75, "b": 4.224, "c": 15.203}, "sites": [["Ba", "4c", 0.2423, 0.25, 0.1632], ["Gd", "4c", 0.0682, 0.25, 0.3917], ["Gd", "4c", 0.0786, 0.25, 0.8993], ["Se", "4c", 0.0838, 0.25, 0.5786], ["Se", "4c", 0.2921, 0.25, 0.8326], ["Se", "4c", 0.3713, 0.25, 0.5245], ["Se", "4c", 0.4782, 0.25, 0.283]], "relaxed_in": "r²SCAN+rVV10", "starting_structure": "a calculated one from the Materials Project"}, "values": {"sites": {"Gd1": {"isomer_shift_mm_per_s": 0.51, "quadrupole_coupling_mm_per_s": 2.51, "Vzz_1e21_V_per_m2": 5.71, "asymmetry": 0.66, "Vzz_axis": "at 69° to its shortest bond (to Se)"}, "Gd2": {"isomer_shift_mm_per_s": 0.5, "quadrupole_coupling_mm_per_s": -0.59, "Vzz_1e21_V_per_m2": -1.34, "asymmetry": 0.91, "Vzz_axis": "along b"}}, "mean_isomer_shift_mm_per_s": 0.51}, "ground_state": {"method": "r²SCAN+rVV10", "program": "dft", "energy_above_hull_meV_per_atom": 0, "magnetic_order": "ferrimagnetic", "kind_of_order_is_decided_in_this_method": false}, "notes_on_the_results": {"notes": ["No hyperfine field is given, since in our tests at Eu and Gd its contact part was 3 to 8 times the whole measured field.", "The remaining notes are on the crystal's structure and ground state.", "The magnetic order is undecided, since the lowest states are too close to rank with confidence.", "The gap depends on the order: in r²SCAN+rVV10 and on the same k-points, another state, with opposed spins and no net moment, has a gap that is 0.09 eV wider."]}, "run_times": {"this_property": ["r²SCAN+rVV10 single point with electric field gradients (28 atoms, 72 k-points, spin-polarised): 8.6 min on 16 vCPUs (AMD EPYC)."]}}